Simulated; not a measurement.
{"material": "amorphous Ta₈₈Si₁₂ oxide", "family": "amorphous high-κ oxides", "design": {"base": "Ta", "second": "Si", "second_percent": 12, "third": null, "third_percent": 0, "fourth": null, "fourth_percent": 0, "nitrogen": 0}, "nominal_atomic_percent": {"O": 70.93, "Si": 3.49, "Ta": 25.58}, "method": "One cell of this glass, which learned potentials quenched from the melt and DFT then relaxed. One cell's values scatter about the glass's. Springs kept the hot anions from pairing. So fast a quench leaves more disorder than a real glass has, and the composition may really crystallise or unmix. VASP then calculated the cells in r²SCAN+rVV10 at one k-point, without spin. A cell counts as relaxed if no force is over 0.15 eV/Å. A learned potential proposes how the ions follow a strain or a field, and directions in which it slides are pinned. That can leave one cell's modulus a fifth too high. The moduli are Voigt's averages, an upper bound. Neighbours are counted within 1.32 times the cation's usual distance to its three nearest anions, and their means are over the cations. The mean bond length averages each kind of bond's median. The formation energy is from the elements' crystals and molecules, whose runs had their own cutoff and k-meshes, with no correction. The electrons' responses are plain r²SCAN's. The spectrum is of independent electrons on a finer mesh, with the empty bands raised by HSE06's shift. Tauc's line is fitted where α is 30,000 to 200,000 per cm, and no gap is given where it ends well below the cells' lowest transitions. The index is at 633 nm, from ε∞ in a finite field, with that spectrum's dispersion.", "check_against_measurements": {"summary": "Against measurements on dense films and bulk glasses of oxides and oxynitrides, this method's mean error, and its root-mean-square error in a change, were: density 1% low and 5% (45 cases); Young's modulus 18% low and 21% (29 cases); index 1% high and 3% (34 cases); dielectric constant κ 3% low and 37% (76 cases); Tauc gap 13% low and 23% (31 cases, and 1 with no value). Over amorphous materials of all sorts, they were 1% high and 2% for 50 bond lengths, and 1% high and 13% for 53 coordination numbers. No formation energy or thermal conductivity was compared.", "properties": {"density": {"bar": "met", "least_change_taken_as_resolved": "12%"}, "Young's modulus": {"bar": "missed, with an error in a change of 21% (23% among films), against a bar of 11% and 64% for predicting no change", "least_change_taken_as_resolved": "26%"}, "refractive index": {"bar": "missed, with an error in a change of 4.1% among films, against a bar of 3.5% and 19% for predicting no change", "least_change_taken_as_resolved": "7%"}, "dielectric constant κ": {"bar": "missed, with an error in a change of 37% (45% among films), against a bar of 15% and 90% for predicting no change", "least_change_taken_as_resolved": "57%"}, "Tauc gap": {"bar": "missed, with an error in a change of 23%, against a bar of 9% and 39% for predicting no change", "least_change_taken_as_resolved": "26%"}, "mean bond length": {"bar": "missed, with an error in a change of 2.7% among films, against a bar of 2% and 22% for predicting no change", "least_change_taken_as_resolved": "4%"}, "mean coordination number": {"bar": "missed, with an error in a change of 13% (15% among films), against a bar of 10% and 69% for predicting no change", "least_change_taken_as_resolved": "17%"}}}, "atoms_in_the_cell": {"O": 73, "Si": 4, "Ta": 26}, "density_g_per_cm3": 6.794, "youngs_modulus_gpa": 78.708, "mean_coordination": 5.233, "mean_bond_length_angstrom": 1.905, "formation_energy_ev_per_atom": -3.013, "static_dielectric_constant": 16.709, "refractive_index": 2.027, "tauc_gap_ev": 4.703, "bulk_modulus_gpa": 63.83, "shear_modulus_gpa": 30.401, "electronic_dielectric_constant": 3.949, "hse06_gap_between_levels_at_gamma_ev": 4.772, "failures": [], "structure_from_the_learned_potential": {"cubic_cell_side_angstrom": 11.388, "positions_angstrom": {"O": [[7.957, 6.744, 6.219], [8.738, 9.02, 11.004], [8.919, 4.991, 4.382], [11.061, 5.285, 6.139], [8.704, 8.009, 2.188], [8.431, 3.636, 2.1], [6.457, 9.179, 7.02], [5.689, 2.374, 3.663], [10.508, 7.745, 6.624], [10.392, 10.042, 7.789], [9.542, 3.496, 10.742], [1.111, 8.758, 3.083], [4.044, 3.971, 9.083], [2.159, 5.262, 7.538], [4.648, 4.76, 3.223], [1.926, 3.673, 5.137], [11.348, 10.11, 10.381], [0.034, 3.894, 8.821], [1.698, 2.805, 10.617], [6.767, 3.363, 10.282], [3.402, 7.0, 2.363], [0.648, 5.701, 1.052], [8.861, 0.651, 0.711], [1.922, 0.378, 6.104], [11.035, 7.493, 9.638], [11.135, 8.029, 0.87], [5.971, 4.364, 1.202], [5.808, 7.666, 1.066], [1.973, 7.638, 6.087], [8.027, 0.16, 7.007], [10.212, 7.505, 4.056], [6.77, 9.239, 4.114], [9.653, 1.451, 2.98], [0.678, 0.831, 4.023], [9.045, 9.664, 5.51], [3.505, 7.83, 8.532], [0.177, 9.966, 5.412], [10.716, 0.869, 6.418], [4.35, 6.27, 11.106], [0.797, 3.198, 1.965], [3.801, 8.679, 4.688], [10.912, 3.283, 4.288], [5.244, 7.081, 6.448], [6.394, 0.149, 10.515], [8.538, 8.078, 8.503], [9.153, 2.478, 8.295], [5.977, 7.877, 9.391], [6.275, 0.309, 5.175], [8.901, 10.96, 9.492], [3.721, 10.143, 7.134], [6.966, 10.052, 1.417], [1.797, 0.052, 8.862], [3.042, 2.329, 3.005], [4.362, 1.607, 6.348], [6.12, 6.728, 3.319], [8.105, 5.831, 0.103], [2.595, 0.213, 0.01], [3.395, 4.335, 1.172], [10.147, 10.38, 2.368], [10.905, 1.411, 9.555], [5.794, 4.239, 5.57], [2.348, 8.053, 10.992], [6.42, 2.641, 7.493], [7.964, 2.448, 5.119], [0.05, 0.773, 0.894], [4.844, 1.647, 0.859], [3.428, 5.988, 5.028], [4.472, 9.772, 10.848], [1.167, 6.207, 4.029], [4.245, 0.983, 9.186], [1.751, 5.378, 10.299], [2.228, 2.388, 7.817], [6.612, 5.516, 8.307]], "Si": [[10.27, 2.952, 9.417], [10.122, 0.529, 1.771], [0.477, 0.165, 5.499], [10.406, 9.286, 6.318]], "Ta": [[2.419, 7.636, 3.828], [2.014, 3.881, 8.836], [6.965, 8.43, 2.412], [10.624, 8.589, 2.529], [7.234, 10.197, 5.701], [6.938, 7.387, 7.803], [4.913, 6.006, 1.547], [0.864, 7.008, 11.011], [9.508, 0.645, 7.917], [9.651, 6.375, 5.432], [5.255, 5.798, 4.821], [1.516, 5.408, 5.758], [4.276, 7.977, 10.246], [7.923, 4.126, 0.322], [4.655, 2.957, 2.261], [9.092, 3.126, 3.807], [3.644, 8.343, 6.634], [4.433, 0.314, 10.883], [7.864, 10.743, 11.24], [6.032, 2.171, 5.604], [1.661, 4.155, 0.584], [3.126, 0.626, 7.522], [0.892, 0.327, 10.521], [5.876, 3.864, 8.761], [9.888, 9.03, 9.52], [1.228, 2.605, 3.708]]}}, "structure_relaxed_by_dft": {"cubic_cell_side_angstrom": 11.352, "positions_angstrom": {"O": [[7.924, 6.726, 6.193], [8.719, 9.016, 10.96], [8.862, 4.968, 4.376], [11.019, 5.234, 6.137], [8.649, 8.008, 2.14], [8.455, 3.626, 2.1], [6.333, 9.129, 6.982], [5.742, 2.367, 3.658], [10.5, 7.714, 6.593], [10.378, 10.042, 7.757], [9.501, 3.548, 10.694], [1.101, 8.738, 3.071], [4.039, 3.928, 9.07], [2.177, 5.28, 7.532], [4.638, 4.722, 3.247], [1.944, 3.645, 5.146], [11.314, 10.116, 10.36], [0.04, 3.926, 8.792], [1.672, 2.759, 10.578], [6.751, 3.327, 10.294], [3.349, 6.911, 2.362], [0.624, 5.658, 1.023], [8.809, 0.706, 0.692], [1.899, 0.466, 6.012], [11.047, 7.487, 9.575], [11.117, 7.991, 0.845], [5.962, 4.3, 1.244], [5.638, 7.705, 1.032], [1.972, 7.624, 6.081], [7.963, 0.145, 6.989], [10.166, 7.447, 4.004], [6.754, 9.202, 4.065], [9.579, 1.413, 3.006], [0.63, 0.785, 3.928], [8.997, 9.616, 5.502], [3.598, 7.823, 8.554], [0.181, 9.922, 5.379], [10.646, 0.865, 6.34], [4.393, 6.146, 11.049], [0.81, 3.186, 2.002], [3.844, 8.605, 4.683], [10.894, 3.247, 4.31], [5.235, 7.0, 6.471], [6.383, 0.196, 10.401], [8.525, 8.1, 8.43], [9.117, 2.52, 8.227], [6.042, 7.857, 9.43], [6.228, 0.291, 5.126], [8.879, 10.94, 9.439], [3.636, 10.125, 7.094], [6.908, 10.054, 1.366], [1.743, 0.104, 8.804], [3.065, 2.29, 3.03], [4.353, 1.612, 6.33], [6.092, 6.694, 3.249], [7.987, 5.864, 0.154], [2.592, 0.217, 11.347], [3.392, 4.297, 1.198], [10.108, 10.348, 2.304], [10.835, 1.439, 9.515], [5.768, 4.21, 5.588], [2.41, 7.996, 11.001], [6.421, 2.598, 7.505], [7.972, 2.423, 5.174], [0.032, 0.833, 0.893], [4.853, 1.615, 0.872], [3.422, 5.96, 5.034], [4.493, 9.751, 10.851], [1.145, 6.196, 4.044], [4.207, 0.965, 9.134], [1.81, 5.35, 10.286], [2.209, 2.413, 7.755], [6.62, 5.491, 8.305]], "Si": [[10.221, 2.986, 9.367], [10.063, 0.548, 1.758], [0.457, 0.163, 5.431], [10.371, 9.26, 6.297]], "Ta": [[2.411, 7.624, 3.84], [2.023, 3.886, 8.811], [6.901, 8.426, 2.355], [10.575, 8.554, 2.497], [7.176, 10.154, 5.686], [6.91, 7.358, 7.788], [4.874, 5.953, 1.563], [0.895, 6.98, 10.958], [9.467, 0.672, 7.863], [9.624, 6.347, 5.421], [5.257, 5.777, 4.813], [1.513, 5.379, 5.755], [4.353, 7.924, 10.309], [7.89, 4.14, 0.354], [4.68, 2.922, 2.268], [9.079, 3.106, 3.832], [3.647, 8.303, 6.654], [4.44, 0.308, 10.841], [7.836, 10.748, 11.167], [6.04, 2.161, 5.618], [1.652, 4.115, 0.593], [3.089, 0.647, 7.479], [0.886, 0.385, 10.494], [5.876, 3.838, 8.765], [9.882, 9.022, 9.483], [1.258, 2.557, 3.724]]}}, "run_times": ["melt and quench on the learned potential PET-MAD-S 1.6, 3 runs (100 atoms): 4,510 to 5,282 s each on 4 vCPUs (AMD EPYC, Intel Xeon).", "r²SCAN+rVV10 relaxation in VASP, 6 runs (100 to 103 atoms): 357 to 2,614 s each on 16 vCPUs (AMD EPYC, Intel Xeon).", "r²SCAN response to a field in VASP, 4 runs (100 to 103 atoms): 1,114 to 2,013 s each on 16 vCPUs (AMD EPYC, Intel Xeon).", "r²SCAN response to a field in VASP (again, by damped steps, as the Born charges had missed their sum rule), 2 runs (100 atoms): 4,191 to 5,110 s each on 16 vCPUs (AMD EPYC).", "r²SCAN+rVV10 force constants in VASP, 4 runs (100 to 103 atoms): 669 to 755 s each on 16 vCPUs (AMD EPYC).", "r²SCAN+rVV10 elastic constants in VASP, 6 runs (100 to 103 atoms): 776 to 1,667 s each on 16 vCPUs (AMD EPYC, Intel Xeon).", "HSE06 levels in VASP, 4 runs (100 to 103 atoms): 207 to 348 s each on 16 vCPUs (AMD EPYC, Intel Xeon).", "r²SCAN optical spectrum in VASP, 4 runs (100 to 103 atoms): 574 to 977 s each on 16 vCPUs (AMD EPYC, Intel Xeon).", "melt and quench on the learned potential PET-MAD-S 1.6 (with VASP's single points, to correct its pressure), 3 runs (103 atoms): 5,629 to 8,581 s each on 4 vCPUs (AMD EPYC)."]}